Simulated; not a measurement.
{"formula": "K5Co2O4", "space_group": "P-1", "property": "relaxed structure and formation energy", "method": {"name": "r²SCAN", "program": "dft", "known_error": "On oxides and halides in our tests, it missed measured formation enthalpies by 0.07 eV per atom and volumes by 1% on average. Its competing phases and elements may have used any of our builds. Put on one zero, their energies agreed within 0.13 meV per atom in nine of ten, but about one magnetic run in fifty ended in another state."}, "notes": ["A learned potential took the relaxation's first steps, and DFT finished it. No distortion of lower symmetry was looked for, except any that an order of spins or orbitals brings, so the crystal may be unstable against one.", "The hull is built from a list of measured and predicted phases of these elements, in the same method. Most of those were relaxed by a learned potential and then loosely by DFT, which in a few left the potential's cell as it was.", "In our tests the cohesive energies of 22 transition metals missed by 0.4 eV per atom on average, and a compound carries its elements' errors in proportion.", "A label such as K1 counts that element's sites, in the structure's order.", "The formation energy is relative to bcc K, ferromagnetic fcc Co (lower in r²SCAN than its usual form) and O₂ molecules.", "Our list of phases has no other structure of this formula, so none was compared.", "r²SCAN can choose the wrong magnetic order, or give one to a crystal that really has none.", "r²SCAN puts the magnetic metals Cr, Fe and Co too low in energy beside many of their compounds, so this crystal's energy above the hull may be too high."], "caution": "Some of these results are doubtful; see the notes after them.", "values": {"formation_energy_eV_per_atom": -1.283, "energy_above_hull_meV_per_atom": 3, "cohesive_energy_eV_per_atom": 3.56, "band_gap_eV": 0.78, "gap_is_direct": false, "least_direct_gap_eV": 0.8, "density_g_per_cm3": 2.82, "volume_Å3_per_atom": 20.19, "magnetic_order": "antiferromagnetic", "kind_of_order_is_decided_in_this_method": true, "net_moment_μB_per_formula_unit": 0.0, "dimensions_of_bonding": 3, "is_polar": false, "nearest_neighbours_Å": {"Co–O": 1.75, "K–O": 2.65}, "neighbours": {"K1 and K2": "4 O at 2.69 to 2.77 Å [KO₄, with angles of 95 to 122°]", "K3": "5 O (4 at 2.70 to 2.76 and 1 at 3.30 Å) and 1 Co at 3.20 Å", "K4": "4 O (3 at 2.65 to 2.80 and 1 at 3.33 Å) and 1 Co at 3.25 Å [KO₄, with angles of 91 to 124°]", "K5": "3 O (1 at 2.65, 1 at 2.70 and 1 at 2.71 Å) [KO₃, with angles of 100, 107 and 120°; 1 more O at 3.53 Å]", "Co1": "2 O at 1.76 Å (174° apart)", "Co2": "3 O (1 at 1.75, 1 at 1.82 and 1 at 1.98 Å) [CoO₃, flat, with angles of 96, 115 and 149°]", "O1": "1 Co at 1.76 Å and 6 K (4 at 2.65 to 2.77 and 2 at 3.30 to 3.33 Å)", "O2 and O3": "1 Co at 1.75 to 1.76 Å and 5 K at 2.65 to 2.74 Å", "O4": "2 Co at 1.82 and 1.98 Å (84° apart) and 4 K at 2.70 to 2.80 Å"}, "shortest_distances_of_other_pairs_Å": {"Co–Co": 2.55, "K–K": 3.4}, "lowest_mixture_of_other_formulas": [{"formula": "K3CoO2", "space_group": "Pnma", "share_of_atoms": 0.545, "formation_energy_eV_per_atom": -1.213, "structure_is_from": "the Materials Project"}, {"formula": "K3CoO3", "space_group": "Cmcm", "share_of_atoms": 0.424, "formation_energy_eV_per_atom": -1.472, "structure_is_from": "Alexandria"}, {"formula": "Co", "share_of_atoms": 0.03}], "energy_above_that_mixture_meV_per_atom": 3}, "structure": {"cell": {"a": 6.636, "b": 8.851, "c": 9.191, "alpha": 61.67, "beta": 89.86, "gamma": 71.73}, "sites": [["K", "2i", 0.0998, 0.0637, 0.2208], ["K", "2i", 0.1044, 0.6654, 0.2208], ["K", "2i", 0.2658, 0.4517, 0.9756], ["K", "2i", 0.374, 0.3381, 0.6157], ["K", "2i", 0.3874, 0.848, 0.6374], ["Co", "2i", 0.0166, 0.7106, 0.5753], ["Co", "2i", 0.3851, 0.9244, 0.9679], ["O", "2i", 0.1861, 0.3053, 0.3005], ["O", "2i", 0.2383, 0.7117, 0.4703], ["O", "2i", 0.3122, 0.758, 0.9531], ["O", "2i", 0.3056, 0.1516, 0.9453]], "relaxed_in": "r²SCAN", "before_relaxation": {"source": "a guess, made by putting other elements into another crystal's structure, and relaxing or resizing it with learned potentials", "space_group": "P-1", "cell": {"a": 6.707, "b": 8.881, "c": 9.247, "alpha": 61.63, "beta": 89.47, "gamma": 71.34}, "sites": [["K", "2i", 0.095, 0.0655, 0.222], ["K", "2i", 0.098, 0.6709, 0.2186], ["K", "2i", 0.2681, 0.4513, 0.9803], ["K", "2i", 0.382, 0.3393, 0.6247], ["K", "2i", 0.3912, 0.8439, 0.6373], ["Co", "2i", 0.0128, 0.709, 0.5761], ["Co", "2i", 0.3886, 0.922, 0.9682], ["O", "2i", 0.1852, 0.3111, 0.2976], ["O", "2i", 0.2333, 0.712, 0.4708], ["O", "2i", 0.3074, 0.7612, 0.9507], ["O", "2i", 0.3077, 0.1484, 0.9543]]}}, "notes_on_the_results": {"notes": ["Through its 2 O, Co1 shares no corner. Through its 3 O, Co2 shares an edge with 1 Co. That count leaves out K.", "The band gap is indirect, from the zone-boundary point k = (0, 0, 0.5) to the zone-boundary point k = (0.5, 0.5, 0.5). The least direct gap lies at the zone-boundary point k = (0, 0.5, 0). Here k is in the reciprocal axes of the conventional cell.", "Without a U, the gap in r²SCAN of a compound with moments on an open d shell can be several times too narrow."]}, "run_times": {"relaxation_and_ground_state": ["The learned potential PET-OMat, first guess at the structure, which DFT may not use (22 atoms): 11 s on 4 vCPUs (Intel Xeon).", "r²SCAN single point, 49 runs: from 22 s (22 atoms, 60 k-points, spin-polarised, light settings) to 2.8 min (44 atoms, 32 k-points, spin-polarised, light settings) on 16 vCPUs, summing to 44 min.", "r²SCAN relaxation, 3 runs (22 atoms, 60 k-points, spin-polarised): from 1.9 min (7 steps) to 3.9 min (9 steps) on 16 vCPUs (Intel Xeon), summing to 8.2 min.", "r²SCAN single point with band energies, 2 runs (22 atoms, 96 k-points, spin-polarised): 2.1 min (bands at 38 k-points) and 3.8 min (bands at 161 k-points) on 16 vCPUs (Intel Xeon).", "Together these used 16 vCPU-hours."]}}